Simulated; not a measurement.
{"material": "amorphous Hf₁O₁.₇₁N₀.₁₉ on monolayer MoSe₂", "family": "amorphous insulators on monolayer channels", "design": {"channel": "MoSe2", "host": "Hf", "guest": null, "share": 0.3, "nitrogen": 0.1}, "what": "one periodic stack of amorphous Hf₁O₁.₇₁N₀.₁₉ and monolayer MoSe₂, with two interfaces", "formula": "Hf41Mo12H8N8O74Se24", "method": "A stack is periodic, with one perfect trigonal prismatic sheet of 12 formula units between the two faces of a film of the insulator. The film was melted and quenched alone by the learned potential PET-MAD, with every mass set to 25 u, and four hydrogens on each face, which extra anions balance (two H₂O in an oxide). Restraints kept it within 21 Å, the anions apart, and each hydrogen on an anion near its face. That potential, with D3's dispersion, laid the sheet on the film and set the stack's height. Then r²SCAN+rVV10 relaxed its atoms for up to about eight steps at Γ, and r²SCAN at one other k-point lined up the sheet and the film's middle by the potentials at their atoms. The insulator's edges are medians over 6 cells of the glass alone, which PET-MAD quenched and r²SCAN relaxed. They are from PBE0 with 1/ε∞ of exact exchange, in one snapshot of PET-MAD's zero-point and 300 K vibrations. The sheet is cut from the 2H crystal, as r²SCAN+rVV10 relaxes that. Its edges are the free sheet's in HSE06, each moved as spin–orbit coupling moves r²SCAN's. The code is our DFT code, but for the crystal, the spin–orbit shifts and the glass's ε∞, which are VASP's.", "check_against_measurements": {"summary": "This method failed its check, against 20 barriers for holes by photoemission on MoS₂ and WS₂ of one or more layers. A change of insulator was 1.31 eV off (root mean square), where 0.5 was allowed and predicting no change gives 1.28. The values were 1.0 eV off, and the worst, one each of TiO₂ and ZnO, 2.5 eV. Three changes of channel on silica were 0.95 eV off, against 0.57. Six conduction edges by internal photoemission were from 0.4 eV too low to 1.4 eV too high. These figures are from before hydrogen was tethered to the anions in the melt. The channel's gap, which the barrier for electrons subtracts, is unchecked, as are the density, the permittivity and the bonds.", "properties": {}}, "caveats": ["The barriers rest on the dipoles of the film's faces, which the potential and the assumed amount of hydrogen set, and the standard errors leave that out. The potential feels no long-range field, and nothing keeps a film unpolarised. So a stack's barriers are for the film's middle, between faces whose own can differ by 2 eV. An insulator that is grown on a sheet may meet it quite differently, and its screening of the sheet's gap isn't included.", "A stack has a gap if r²SCAN gives it over 0.3 eV at its one k-point. The others are averaged in, and the mean is unsound if they are the majority.", "By our own rule, a cell is partly crystallised if its cations' strongest Bragg peak is over half a perfect crystal's. Glassy ones have 0.15 to 0.4 of it, and some lie between.", "The hybrid's gaps of these glasses can miss those of real films by about 2 eV either way. Silica's is 9.9 eV against a measured 8.9 (Afanas'ev and Stesmans, 2000).", "The quick quench leaves defects in some films, such as molecules of water, or silicon with under four anions."], "this_stack": {"electron_barrier_ev": 1.964, "hole_barrier_ev": 1.533, "r2scan_gap_at_one_k_point_ev": 1.997}, "mean_of_all_stacks": {"electron_barrier_ev": 1.956, "hole_barrier_ev": 1.54, "percent_with_a_gap": 100.0}, "partly_crystallised": false, "strongest_bragg_peak_of_the_cations": 0.252, "closest_pair_across_without_hydrogen": {"atoms": "Se–O", "angstrom": 3.04}, "hydrogens_on_no_anion": 0, "oxygens_with_two_or_more_hydrogens": 1, "quench_ps": 14.1, "structure_from_learned_potential": {"lattice_angstrom": [[11.46, 0.0, 0.0], [-5.73, 9.924, 0.0], [0.0, 0.0, 25.153]], "sites_fractional": [["Mo", 0.1746, 0.6654, 0.0649], ["Se", 0.843, 0.3336, 0.9989], ["Se", 0.8412, 0.3321, 0.1305], ["Mo", 0.3425, 0.9998, 0.0645], ["Se", 0.0086, 0.6659, 0.9992], ["Se", 0.0084, 0.6664, 0.1307], ["Mo", 0.1756, 0.1662, 0.0647], ["Se", 0.8424, 0.8317, 0.9984], ["Se", 0.8421, 0.8334, 0.1302], ["Mo", 0.3418, 0.4997, 0.0651], ["Se", 0.01, 0.1673, 0.9986], ["Se", 0.0092, 0.1654, 0.1301], ["Mo", 0.5076, 0.8308, 0.0641], ["Se", 0.1751, 0.499, 0.9993], ["Se", 0.1748, 0.4993, 0.1308], ["Mo", 0.5097, 0.3335, 0.0647], ["Se", 0.1753, 0.9994, 0.9989], ["Se", 0.176, 0.9996, 0.1304], ["Mo", 0.6754, 0.6659, 0.0647], ["Se", 0.3429, 0.3339, 0.9996], ["Se", 0.3423, 0.3326, 0.1306], ["Mo", 0.844, 0.9994, 0.0636], ["Se", 0.5082, 0.6649, 0.9988], ["Se", 0.5088, 0.6664, 0.1305], ["Mo", 0.6756, 0.1675, 0.0642], ["Se", 0.341, 0.8319, 0.9987], ["Se", 0.3422, 0.8328, 0.13], ["Mo", 0.8419, 0.4995, 0.065], ["Se", 0.5088, 0.1666, 0.9985], ["Se", 0.509, 0.1669, 0.13], ["Mo", 0.0086, 0.8325, 0.0648], ["Se", 0.6762, 0.4999, 0.9989], ["Se", 0.6752, 0.4998, 0.1307], ["Mo", 0.0088, 0.3325, 0.065], ["Se", 0.6754, 0.9993, 0.9984], ["Se", 0.6755, 0.9989, 0.1277], ["O", 0.6873, 0.2337, 0.6072], ["Hf", 0.5144, 0.2463, 0.6214], ["Hf", 0.7775, 0.7044, 0.3355], ["O", 0.0839, 0.2297, 0.4018], ["O", 0.1778, 0.9392, 0.6097], ["O", 0.6058, 0.8512, 0.6352], ["O", 0.4493, 0.3892, 0.6381], ["O", 0.8183, 0.4374, 0.4694], ["N", 0.1783, 0.517, 0.6302], ["O", 0.1095, 0.2159, 0.6672], ["Hf", 0.6904, 0.256, 0.4271], ["O", 0.8995, 0.7993, 0.7981], ["Hf", 0.4168, 0.9777, 0.3657], ["O", 0.5577, 0.0374, 0.2277], ["O", 0.6717, 0.9508, 0.4364], ["Hf", 0.0467, 0.7956, 0.7542], ["Hf", 0.1075, 0.925, 0.3324], ["O", 0.0169, 0.9767, 0.3936], ["O", 0.0848, 0.6199, 0.7594], ["Hf", 0.1335, 0.0511, 0.654], ["Hf", 0.4332, 0.608, 0.7611], ["Hf", 0.8777, 0.0505, 0.4211], ["O", 0.8537, 0.127, 0.3412], ["N", 0.1181, 0.1112, 0.3032], ["Hf", 0.9125, 0.5827, 0.4089], ["O", 0.2814, 0.7936, 0.6156], ["O", 0.2525, 0.1351, 0.4772], ["Hf", 0.5357, 0.5113, 0.4267], ["O", 0.7482, 0.105, 0.7447], ["Hf", 0.9172, 0.0236, 0.2958], ["Hf", 0.2588, 0.3941, 0.6366], ["Hf", 0.223, 0.3007, 0.8125], ["O", 0.3823, 0.8095, 0.4115], ["O", 0.1635, 0.3151, 0.5606], ["O", 0.3428, 0.3663, 0.4018], ["O", 0.4041, 0.2929, 0.2985], ["Hf", 0.2116, 0.7563, 0.4528], ["Hf", 0.0484, 0.5222, 0.6857], ["N", 0.5754, 0.5496, 0.7591], ["Hf", 0.8194, 0.7002, 0.5029], ["O", 0.7046, 0.2902, 0.2646], ["O", 0.0145, 0.1172, 0.4911], ["Hf", 0.6171, 0.9167, 0.7137], ["Hf", 0.6008, 0.3482, 0.3169], ["O", 0.5362, 0.6856, 0.4502], ["Hf", 0.9356, 0.1384, 0.7187], ["O", 0.8689, 0.6477, 0.7216], ["Hf", 0.8387, 0.6048, 0.6417], ["Hf", 0.104, 0.7593, 0.5702], ["O", 0.3984, 0.4404, 0.4947], ["O", 0.1364, 0.407, 0.3307], ["O", 0.7062, 0.5335, 0.2956], ["O", 0.4152, 0.7258, 0.7011], ["O", 0.8167, 0.0663, 0.2397], ["O", 0.9696, 0.7198, 0.3491], ["O", 0.8596, 0.4374, 0.6599], ["O", 0.5654, 0.6292, 0.3547], ["Hf", 0.5217, 0.484, 0.558], ["Hf", 0.211, 0.2944, 0.472], ["O", 0.6594, 0.7117, 0.552], ["O", 0.3409, 0.1398, 0.6672], ["Hf", 0.3972, 0.7144, 0.619], ["Hf", 0.6773, 0.0943, 0.2914], ["O", 0.4872, 0.848, 0.5503], ["Hf", 0.6221, 0.838, 0.5043], ["N", 0.7591, 0.9919, 0.5516], ["Hf", 0.7855, 0.8449, 0.6119], ["O", 0.684, 0.4539, 0.5919], ["O", 0.8548, 0.4002, 0.3724], ["Hf", 0.2198, 0.2954, 0.3382], ["Hf", 0.9457, 0.1443, 0.5639], ["Hf", 0.3378, 0.953, 0.6635], ["O", 0.6057, 0.3101, 0.6981], ["O", 0.8492, 0.2153, 0.4348], ["N", 0.5395, 0.9203, 0.326], ["O", 0.1957, 0.2198, 0.8824], ["O", 0.8224, 0.134, 0.6418], ["O", 0.7701, 0.8809, 0.3562], ["O", 0.0468, 0.182, 0.7817], ["O", 0.2965, 0.5006, 0.8154], ["O", 0.8011, 0.9231, 0.7023], ["O", 0.1251, 0.4167, 0.4698], ["O", 0.9179, 0.851, 0.2847], ["Hf", 0.0848, 0.9497, 0.4623], ["Hf", 0.7882, 0.3767, 0.5463], ["O", 0.4449, 0.2739, 0.5506], ["O", 0.5987, 0.373, 0.3959], ["O", 0.1614, 0.9406, 0.8211], ["O", 0.3485, 0.2537, 0.7787], ["O", 0.093, 0.5866, 0.4105], ["O", 0.3264, 0.4402, 0.7129], ["O", 0.9196, 0.3052, 0.5503], ["Hf", 0.4731, 0.3718, 0.7233], ["O", 0.8544, 0.8743, 0.4741], ["O", 0.293, 0.9765, 0.3097], ["O", 0.6452, 0.5191, 0.4949], ["O", 0.6042, 0.794, 0.7739], ["O", 0.5989, 0.1711, 0.3478], ["O", 0.0365, 0.9398, 0.7117], ["Hf", 0.6194, 0.0278, 0.5957], ["O", 0.2395, 0.9127, 0.5088], ["O", 0.2085, 0.6682, 0.5226], ["O", 0.4052, 0.5573, 0.5893], ["Hf", 0.1074, 0.4738, 0.5467], ["O", 0.4493, 0.0597, 0.5818], ["O", 0.2021, 0.9093, 0.4051], ["O", 0.9758, 0.0093, 0.6051], ["O", 0.7168, 0.6842, 0.6609], ["Hf", 0.7525, 0.7326, 0.7463], ["O", 0.2433, 0.8886, 0.7294], ["O", 0.6338, 0.2135, 0.506], ["O", 0.4772, 0.0926, 0.434], ["O", 0.7635, 0.6382, 0.4125], ["N", 0.9025, 0.7473, 0.5795], ["Hf", 0.5653, 0.8016, 0.3794], ["O", 0.9727, 0.5449, 0.5624], ["N", 0.5439, 0.0323, 0.6748], ["N", 0.0059, 0.7338, 0.4747], ["O", 0.0446, 0.6841, 0.6514], ["Hf", 0.0201, 0.3782, 0.3952], ["Hf", 0.4087, 0.1072, 0.5066], ["Hf", 0.7473, 0.2405, 0.6876], ["O", 0.955, 0.3273, 0.7151], ["H", 0.3501, 0.2035, 0.2831], ["H", 0.7849, 0.0374, 0.2037], ["H", 0.7432, 0.3343, 0.2313], ["H", 0.4809, 0.9485, 0.2302], ["H", 0.2412, 0.021, 0.8086], ["H", 0.2439, 0.2491, 0.9155], ["H", 0.1071, 0.9686, 0.8409], ["H", 0.1428, 0.6128, 0.7853]]}, "structure_after_r2scan": {"lattice_angstrom": [[11.46, 0.0, 0.0], [-5.73, 9.924, 0.0], [0.0, 0.0, 25.153]], "sites_fractional": [["Mo", 0.1943, 0.6845, 0.0618], ["Se", 0.862, 0.3521, 0.9959], ["Se", 0.8609, 0.351, 0.1281], ["Mo", 0.362, 0.0187, 0.062], ["Se", 0.0279, 0.6846, 0.9958], ["Se", 0.0284, 0.6851, 0.1282], ["Mo", 0.1945, 0.1846, 0.0619], ["Se", 0.8619, 0.8507, 0.9953], ["Se", 0.8617, 0.8521, 0.1278], ["Mo", 0.3615, 0.5187, 0.062], ["Se", 0.0288, 0.1856, 0.9955], ["Se", 0.028, 0.1841, 0.1279], ["Mo", 0.5271, 0.8501, 0.0612], ["Se", 0.1945, 0.5177, 0.9958], ["Se", 0.1947, 0.5182, 0.1281], ["Mo", 0.5288, 0.3515, 0.062], ["Se", 0.1949, 0.0181, 0.9959], ["Se", 0.195, 0.0182, 0.1282], ["Mo", 0.6948, 0.685, 0.0618], ["Se", 0.3624, 0.3522, 0.9966], ["Se", 0.3616, 0.3515, 0.1281], ["Mo", 0.8627, 0.0182, 0.0608], ["Se", 0.5279, 0.684, 0.9955], ["Se", 0.5283, 0.6852, 0.128], ["Mo", 0.6943, 0.1855, 0.0615], ["Se", 0.3606, 0.8514, 0.9956], ["Se", 0.3613, 0.851, 0.1276], ["Mo", 0.8617, 0.5185, 0.0621], ["Se", 0.5279, 0.1851, 0.9956], ["Se", 0.5285, 0.1854, 0.1282], ["Mo", 0.0283, 0.8514, 0.0619], ["Se", 0.6954, 0.5184, 0.9959], ["Se", 0.6949, 0.5185, 0.1282], ["Mo", 0.0281, 0.3511, 0.0621], ["Se", 0.6946, 0.0182, 0.9952], ["Se", 0.6946, 0.0172, 0.1253], ["O", 0.679, 0.2301, 0.6087], ["Hf", 0.506, 0.242, 0.6218], ["Hf", 0.7742, 0.6984, 0.3365], ["O", 0.08, 0.2239, 0.4029], ["O", 0.1709, 0.9358, 0.6098], ["O", 0.6006, 0.8479, 0.6349], ["O", 0.4408, 0.3845, 0.6385], ["O", 0.8103, 0.4303, 0.4713], ["N", 0.1731, 0.5133, 0.6306], ["O", 0.0998, 0.2101, 0.667], ["Hf", 0.6859, 0.2481, 0.4292], ["O", 0.8926, 0.793, 0.7988], ["Hf", 0.4124, 0.9728, 0.3669], ["O", 0.5612, 0.0354, 0.2269], ["O", 0.6665, 0.9456, 0.4364], ["Hf", 0.0398, 0.7877, 0.7547], ["Hf", 0.1037, 0.9181, 0.3333], ["O", 0.0133, 0.9718, 0.3942], ["O", 0.0753, 0.6116, 0.76], ["Hf", 0.1263, 0.0459, 0.6547], ["Hf", 0.4263, 0.604, 0.7614], ["Hf", 0.8727, 0.0442, 0.4219], ["O", 0.8518, 0.1218, 0.3425], ["N", 0.1146, 0.1051, 0.3041], ["Hf", 0.9064, 0.5751, 0.4104], ["O", 0.2739, 0.7892, 0.6165], ["O", 0.2481, 0.1298, 0.478], ["Hf", 0.5307, 0.5058, 0.4273], ["O", 0.7399, 0.0996, 0.7449], ["Hf", 0.9143, 0.0169, 0.297], ["Hf", 0.2521, 0.3889, 0.6379], ["Hf", 0.2183, 0.3004, 0.8107], ["O", 0.3789, 0.8042, 0.4122], ["O", 0.1589, 0.3102, 0.5617], ["O", 0.3383, 0.3599, 0.4029], ["O", 0.4009, 0.2876, 0.3011], ["Hf", 0.2081, 0.7506, 0.4537], ["Hf", 0.0413, 0.5175, 0.6857], ["N", 0.5671, 0.5446, 0.7586], ["Hf", 0.813, 0.6946, 0.5031], ["O", 0.7076, 0.2874, 0.2675], ["O", 0.0108, 0.1102, 0.4917], ["Hf", 0.6107, 0.911, 0.7135], ["Hf", 0.5979, 0.3415, 0.3188], ["O", 0.5323, 0.6803, 0.4503], ["Hf", 0.9276, 0.1348, 0.7188], ["O", 0.8604, 0.6408, 0.7227], ["Hf", 0.8309, 0.5994, 0.6426], ["Hf", 0.0974, 0.7552, 0.5707], ["O", 0.3927, 0.4372, 0.4955], ["O", 0.1336, 0.4033, 0.3322], ["O", 0.7036, 0.5269, 0.2976], ["O", 0.4093, 0.7184, 0.7003], ["O", 0.8142, 0.0601, 0.241], ["O", 0.9649, 0.7133, 0.3511], ["O", 0.8527, 0.4322, 0.6596], ["O", 0.5611, 0.6227, 0.3551], ["Hf", 0.5152, 0.481, 0.5586], ["Hf", 0.2072, 0.2892, 0.4727], ["O", 0.6528, 0.707, 0.5522], ["O", 0.3336, 0.1358, 0.669], ["Hf", 0.3904, 0.711, 0.6184], ["Hf", 0.6757, 0.0896, 0.2924], ["O", 0.4818, 0.8464, 0.55], ["Hf", 0.6152, 0.8332, 0.5043], ["N", 0.7538, 0.9873, 0.5514], ["Hf", 0.779, 0.8398, 0.6121], ["O", 0.6775, 0.4503, 0.5925], ["O", 0.8499, 0.3933, 0.3742], ["Hf", 0.2147, 0.2895, 0.3394], ["Hf", 0.9409, 0.1387, 0.564], ["Hf", 0.3302, 0.9483, 0.6648], ["O", 0.5992, 0.3063, 0.6985], ["O", 0.8456, 0.2091, 0.4364], ["N", 0.5356, 0.9167, 0.3266], ["O", 0.1957, 0.2268, 0.8819], ["O", 0.8138, 0.1296, 0.6419], ["O", 0.7652, 0.8745, 0.3567], ["O", 0.0412, 0.1774, 0.7811], ["O", 0.2907, 0.4997, 0.8161], ["O", 0.7957, 0.9197, 0.7029], ["O", 0.1195, 0.41, 0.4705], ["O", 0.9156, 0.8451, 0.286], ["Hf", 0.0803, 0.9442, 0.463], ["Hf", 0.783, 0.3715, 0.5483], ["O", 0.4426, 0.2709, 0.5502], ["O", 0.5956, 0.3675, 0.3972], ["O", 0.1499, 0.9307, 0.8226], ["O", 0.3439, 0.2484, 0.7807], ["O", 0.0875, 0.5809, 0.4122], ["O", 0.3148, 0.4281, 0.7159], ["O", 0.9137, 0.2994, 0.5518], ["Hf", 0.4649, 0.3647, 0.7244], ["O", 0.8484, 0.8685, 0.4739], ["O", 0.2895, 0.972, 0.3105], ["O", 0.6388, 0.5141, 0.4955], ["O", 0.5971, 0.7884, 0.7741], ["O", 0.5951, 0.1645, 0.3494], ["O", 0.0293, 0.9294, 0.7109], ["Hf", 0.6151, 0.0258, 0.5952], ["O", 0.2347, 0.9075, 0.5095], ["O", 0.2044, 0.6624, 0.5233], ["O", 0.3979, 0.553, 0.5901], ["Hf", 0.1015, 0.4683, 0.5473], ["O", 0.4413, 0.0562, 0.5832], ["O", 0.198, 0.9033, 0.4059], ["O", 0.9679, 0.0038, 0.6062], ["O", 0.7107, 0.6802, 0.6615], ["Hf", 0.746, 0.7282, 0.7468], ["O", 0.2377, 0.8815, 0.7309], ["O", 0.6311, 0.2024, 0.5085], ["O", 0.4732, 0.0878, 0.4355], ["O", 0.7583, 0.6318, 0.4133], ["N", 0.8959, 0.7421, 0.5801], ["Hf", 0.5606, 0.7957, 0.3793], ["O", 0.9682, 0.5399, 0.5636], ["N", 0.5355, 0.025, 0.6746], ["N", 0.0012, 0.7278, 0.4765], ["O", 0.0375, 0.68, 0.6531], ["Hf", 0.0158, 0.3722, 0.3961], ["Hf", 0.4031, 0.1012, 0.5078], ["Hf", 0.7394, 0.2362, 0.6884], ["O", 0.947, 0.3228, 0.7155], ["H", 0.3473, 0.1995, 0.2845], ["H", 0.7799, 0.0329, 0.2051], ["H", 0.7549, 0.3385, 0.2365], ["H", 0.4814, 0.9482, 0.2291], ["H", 0.2312, 0.0124, 0.812], ["H", 0.2577, 0.258, 0.9113], ["H", 0.0899, 0.9561, 0.8396], ["H", 0.1272, 0.6005, 0.7877]]}, "definitions": "The barrier for holes is the channel's valence edge less the insulator's, and that for electrons is the insulator's conduction edge less the channel's. By our own rule, the glass's valence edge passes over one filled level for every 20 anions, which in oxides usually puts it 0.2 to 0.7 eV under the highest, and with nitrogen can put it further. Its conduction edge passes over up to as many empty levels that are spread over fewer than ten atoms.", "run_times": ["r²SCAN and HSE06 on the channel in our DFT code, 2 runs (3 to 12 atoms): 10 to 58 s each on 16 vCPUs (AMD EPYC).", "melt, quench and vibrations of the glass with PET-MAD, 6 runs (99 atoms): 1,754 to 2,446 s each on 4 vCPUs (AMD EPYC).", "r²SCAN relaxation of the glass in our DFT code, 6 runs (99 atoms): 129 to 827 s each on 16 vCPUs (AMD EPYC, Intel Xeon).", "levels of the glass in our DFT code, once with HSE06 and twice with dielectric-dependent PBE0, 6 runs (99 atoms): 423 to 873 s each on 16 vCPUs (AMD EPYC, Intel Xeon).", "melt and quench of the film with PET-MAD, 16 runs (131 atoms): 1,026 to 1,591 s each on 4 vCPUs (AMD EPYC, Intel Xeon).", "relaxation of the sheet on the film with PET-MAD and D3, 16 runs (167 atoms): 233 to 711 s each on 4 vCPUs (AMD EPYC, Intel Xeon).", "r²SCAN+rVV10 relaxation of the stack in our DFT code, 16 runs (167 atoms): 104 to 283 s each on 16 vCPUs (AMD EPYC, Intel Xeon)."]}